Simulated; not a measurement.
{"formula": "Sr2Zn6Sn3", "space_group": "P-62m", "property": "optical response and colour of a metal", "method": {"name": "r²SCAN", "program": "dft", "known_error": "In our tests on 21 metals, its reflectance near 633 nm missed the measured one by 4 percentage points in the median, but by 19 to 28 in copper, TiN and AuAl₂, and in an earlier test by 38 in VN."}, "notes": ["The spectrum is that of independent particles, without local fields or spin–orbit coupling. The free electrons' damping isn't calculated, but taken as 0.1 eV. The transitions between bands are smeared by 0.1 eV, and their lifetimes, which would smooth peaks and dips, are left out.", "A reflectance is a flat surface's at normal incidence, and the colour is that of its mirror reflection in daylight. They and ε are means over polarisations. The film is free-standing and has that mean ε, and the sunlight is AM1.5G. The sphere is far smaller than the wavelength, and a value for a range is a mean over photon energy. The dip is the lowest clear local minimum from 390 to 750 nm, and its place is only rough.", "The lowest plasmon is taken as the first energy at which ε₁ rises through zero with an ε₂ under 2, or under 5 if that zero is sharp. The strongest peak of energy loss can lie far higher. Over 8 eV ε₁ often grazes zero, so the plasmon can be many eV wide, and another zero could have counted. Its energy hasn't been tested against measurement."], "values": {"unscreened_plasma_energy_of_free_electrons_eV": 2.9, "least_unscreened_plasma_energy_over_polarisations_eV": 2.06, "polarisation_of_plasmon_and_onset": "along c", "lowest_plasmon_eV": 11.76, "interband_onset_eV": 0.4, "reflectance_percent": {"450 nm": 60, "550 nm": 57, "633 nm": 50, "650 nm": 49}, "permittivity_at_633_nm": {"ε1": 14, "ε2": 22}, "dip_in_reflectance": {"wavelength_nm": 660, "reflectance_percent": 49}, "interband_ε2": {"0.5 eV": 9.5, "0.75 eV": 12, "1 eV": 20, "1.25 eV": 20, "1.5 eV": 25, "2 eV": 23, "3 eV": 21, "5 eV": 4.9}, "colour_CIELAB": {"L*": 80, "a*": -4, "b*": -5, "C*": 6}, "sunlight_absorbed_by_an_opaque_piece_percent": 46, "daylight_through_a_10_nm_film_percent": 14, "width_of_hyperbolic_range_eV": 0.07, "absorption_of_a_small_sphere_in_water_um2_per_um3": {"400 to 700 nm": 9.2, "700 to 1350 nm": 3.6}, "mean_interband_ε2_from_800_to_2500_nm": 18}, "structure": {"cell": {"a": 8.069, "c": 4.485}, "sites": [["Sr", "2c", "1/3", "2/3", 0], ["Zn", "3f", 0.1779, 0, 0], ["Zn", "3g", 0.7016, 0, 0.5], ["Sn", "3g", 0.3614, 0, 0.5]], "relaxed_in": "r²SCAN", "starting_structure": "a calculated one from the Alexandria database"}, "ground_state": {"method": "r²SCAN", "program": "dft", "energy_above_hull_meV_per_atom": 59, "magnetic_order": "none"}, "notes_on_the_results": {"notes": ["The free electrons' plasma energy is 2.90 eV (2.1 across c and 4.1 along c). The plasmon is given for light polarised along c, where the crystal conducts best. That polarisation's ε₁ first rises through zero at 0.73 eV, but with an ε₂ of 13 that is too damped to count as a plasmon. The lowest zero that is sharp, or has little loss, is the plasmon at 11.76 eV.", "Up to 8 eV, the mean ε₂ of the transitions between bands has local peaks of 26 at 1.6 eV and 33 at 2.4 eV. For light polarised along c, the ε₂ of the transitions between bands first reaches 1 at 0.40 eV. A clear window, in which it stays under 1 just above the plasmon, is looked for only where the plasmon lies under 5 eV.", "At 633 nm, depending on the polarisation, it reflects 52% across c and 45% along c, a contrast of 7 points.", "The absorption of a small sphere of it in water has no strong, clear peak between 0.5 and 5 eV, but rises to 89 μm² per μm³ by 5 eV. The sphere's plasmon needs ε₁ near −3.5 and a small ε₂.", "From 0.55 eV to 0.62 eV the crystal is hyperbolic: ε₁ is negative for one polarisation and positive for another, and in both larger in size than ε₂. The loss matters least at 0.60 eV, where ε is 18 + 13i across c and −15 + 11i along c. Its lower end is set by the positive ε₁, and just beyond it ε is 14 + 15i across c. Its upper end is set by the negative ε₁, and just beyond it ε is −11 + 11i along c."]}, "run_times": {"this_property": ["r²SCAN single point with independent-particle optics (11 atoms, 360 k-points, 149 bands, k·p interpolation between the k-points): 2.3 min on 4 vCPUs (Intel Xeon)."]}}